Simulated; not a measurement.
{"formula": "NaLiUBr6", "space_group": "P-31c", "property": "refractive index and optical absorption", "method": {"name": "r²SCAN+U by independent particles, moved to HSE06's gap, without excitons, local fields, phonons or spin–orbit coupling", "program": "dft", "known_error": "We have no test on magnets, and in our tests on 54 other crystals with direct gaps over 1.2 eV, it missed the refractive index measured below the gap by 3% on average."}, "notes": ["In a magnet one shift for all transitions is crude, and those within an ion's own shell, which colour many such crystals, are missing. With uranium, spin–orbit coupling could lower the edge by anything from almost nothing to about 1.2 eV, and no value from this spectrum is corrected for that. If p, d or f levels of uranium form a band edge, spin–orbit coupling mixes them, which can brighten a weak or forbidden transition, though not one that parity forbids, and can shrink the spread between polarisations. r²SCAN+U misplaces the f levels of uranium, so the transitions from or to them are unreliable.", "Spin–orbit coupling, which is left out, splits a partly filled f shell, and may change the gap and this spectrum markedly.", "The onsets share the error of HSE06's gap. We have no test on such magnets, and in our tests on four magnetic dioxides of actinides HSE06 missed the measured gap by 0.3 eV on average.", "Coordinates of k are in the reciprocal axes of the conventional cell.", "The remaining notes are on the crystal's structure and ground state.", "The ground state's moments on uranium are the spins alone, without the orbital moments that spin–orbit coupling brings. The real moments on uranium, and their order, may be quite different, or they may vanish.", "In our tests on UO₂, CeO₂ and CeF₃, the gap in r²SCAN+U was about 1 to 3 eV too narrow (against the measured gaps in Chen and Kaltsoyannis, J. Phys. Chem. C 126, 11426, 2022; Lukens et al., Chemical Science, 2023; and Itoh et al., Journal of Luminescence, 2009).", "With spin–orbit coupling a gap in r²SCAN+U is usually too narrow, so it needn't be nearer the real one than the gap without.", "r²SCAN+U can choose the wrong magnetic order, or give one to a crystal that really has none."], "caution": "The crystal's structure or ground state is in some doubt; see the notes after the results.", "structure": {"cell": {"a": 7.012, "c": 13.246}, "sites": [["Na", "2b", 0, 0, 0], ["Li", "2c", "1/3", "2/3", 0.25], ["U", "2d", "2/3", "1/3", 0.25], ["Br", "12i", 0.0028, 0.3529, 0.1294]], "relaxed_in": "r²SCAN+U (U = 1 eV on uranium)", "starting_structure": "a calculated one from the Alexandria database"}, "values": {"refractive_index_at_long_wavelengths": 1.81, "electronic_permittivity": 3.29, "refractive_index_at_589_nm": 1.86, "refractive_index_at_589_nm_by_polarisation": {"across c": 1.87, "along c": 1.84}, "birefringence_at_long_wavelengths": 0.019, "birefringence_at_589_nm": 0.022, "abbe_number": 25, "onset_of_direct_absorption_at_1_per_μm_eV": 3.89, "onset_above_band_gap_eV": 0.76, "onset_of_direct_absorption_at_10_per_μm_eV": 4.54, "direct_absorption_at_589_nm_per_μm": 0, "efficiency_of_an_ideal_solar_cell_0.5_μm_thick_by_direct_absorption_percent": 0.8}, "ground_state": {"method": "r²SCAN+U", "program": "dft", "energy_above_hull_meV_per_atom": 4, "magnetic_order": "ferromagnetic", "kind_of_order_is_decided_in_this_method": false}, "notes_on_the_results": {"notes": ["Every transition is moved up by 1.34 eV, which makes the least direct gap 3.14 eV, as in HSE06. That is also its band gap, to within 0.02 eV.", "The transition across r²SCAN+U's least direct gap, at a point near k = (0.38, 0.23, 0), is forbidden or nearly so: its Kane energy 2|p|²/m is under 0.01 eV. The first transition at that point whose mean Kane energy is 1 eV or more lies 2.35 eV higher.", "Direct absorption that is under 1 per μm, but can still matter in a thick piece, begins at the least direct gap of 3.14 eV.", "Some polarisation reaches 1 per μm at 3.14 eV, and each has done so by 3.22 eV. But they don't all reach it at once until 3.91 eV. By axis, it is first reached at 3.14 eV across c and 3.21 eV along c.", "Up to 10 eV, the mean ε₂, smoothed by 0.1 eV, has peaks of 0.56 at 4.1 eV, 2.1 at 5.6 eV and 4.1 at 7.4 eV.", "Sunlight (AM1.5G) offers 1.3 mA/cm² above the band gap of 3.12 eV, of which a film 500 nm thick on a mirror, with no reflection at its front, absorbs 0.3. With only the radiative loss of a perfect absorber with that gap, a film's efficiency would be 0.8%.", "The remaining notes are on the crystal's structure and ground state.", "The magnetic order is undecided, since the lowest states are too close to rank with confidence. The spins lie 7.0 Å or more apart and hardly couple, so they would be paramagnetic at all but the lowest temperatures."]}, "run_times": {"this_property": ["HSE06 single point with band energies (18 atoms, 18 k-points, bands at 4 k-points, spin-polarised): 2.4 min on 16 vCPUs (AMD EPYC).", "HSE06 single point with band energies (18 atoms, 18 k-points, bands at 4 k-points, spin-polarised): 2.9 min on 32 vCPUs (Intel Xeon).", "PBEsol+U single point, 2 runs (18 atoms, 2×2×2 k-mesh, spin-polarised): 20 to 22 s each on 4 vCPUs (Intel Xeon).", "PBEsol+U search for the lowest filling of the orbitals (18 atoms, 2×2×2 k-mesh, spin-polarised, light settings): 62 s on 4 vCPUs (Intel Xeon).", "r²SCAN+U single point with independent-particle optics, 2 runs (18 atoms, 75 k-points, spin-polarised): 34 s (1 k-point for the optics, 59 empty bands) and 2.5 min (122 empty bands, k·p interpolation between the k-points) on 16 vCPUs.", "Together these used 3.1 vCPU-hours."]}}